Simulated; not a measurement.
{"material": "amorphous Zr₀.₆Sn₀.₄O₂ on 3C-SiC", "family": "amorphous insulators on silicon, germanium and other cubic channels", "design": {"channel": "3C-SiC", "host": "Zr", "guest": "Sn", "share": 0.4, "nitrogen": 0}, "what": "one periodic stack of amorphous Zr₀.₆Sn₀.₄O₂ and 3C-SiC(001), with two interfaces", "formula": "Sn11Zr16C60O74Si70", "method": "A stack is periodic, with two abrupt interfaces on 3C-SiC(001), and has no native oxide, interlayer, hydrogen or fixed charge. Both of the channel's faces end in Si. The insulator has just enough extra anions to take the electrons of the faces' cut bonds. The insulator was melted and quenched between the faces by the learned potential PET-MAD, with every mass set to 25 u, under restraints that keep the channel whole, its back bonds free of anions, the anions apart and the film unpolarised. Then r²SCAN relaxed it for up to about eight steps at one k-point, with the channel's inner planes held, and lined up the two sides by the potentials at their atoms. The insulator's edges are medians over 6 cells of the glass alone, which PET-MAD quenched and r²SCAN relaxed. They are from PBE0 with 1/ε∞ of exact exchange, in one snapshot of PET-MAD's zero-point and 300 K vibrations. The channel's edges are HSE06's at r²SCAN's lattice, with the valence edge raised as spin–orbit coupling raises r²SCAN's. The code is our DFT code, but for the channel's lattice and spin–orbit shift and the glass's ε∞, which are VASP's.", "check_against_measurements": {"summary": "This method failed its check, against internal photoemission from one group on 12 channels and photoemission from seven groups on silicon. Between channels, a change in the insulator's conduction edge over the channel's valence edge was 0.68 eV off (root mean square), where 0.5 was allowed and predicting no change gives 0.70. A change of insulator was 0.69 eV off for electrons, against 0.64, and 0.87 for holes, against 0.92. Without silica, both were about twice as far off as predicting no change. Against internal photoemission, the conduction edges of insulators other than silica lay 0.5 eV too low on silicon, on average, and 0.5 eV too high on germanium. Barriers for holes were 0.7 eV too high on average, and Al₂O₃'s and HfO₂'s on silicon 0.9 to 2.3 eV too high. Nine of the alloy channels weren't compared, SiGe among them. The channel's gap, which the barrier for electrons subtracts, is unchecked, as are the density, the permittivity and the bonds.", "properties": {}}, "caveats": ["The potential feels no long-range field, and it sets where the ions near the interface end up, and so the interface's dipole. Melting eight pairs again in r²SCAN moved their mean barriers by up to 0.7 eV, and the standard errors leave that out.", "A stack has a gap if r²SCAN gives it over 0.3 eV at its one k-point. The others are averaged in, and the mean is unsound if they are the majority.", "By our own rule, a cell is partly crystallised if its cations' strongest Bragg peak is over half a perfect crystal's. Glassy ones have 0.15 to 0.4 of it, and some lie between.", "The hybrid's gaps of these glasses can miss those of real films by about 2 eV either way. Silica's is 9.9 eV against a measured 8.9 (Afanas'ev and Stesmans, 2000)."], "this_stack": {"electron_barrier_ev": 1.061, "hole_barrier_ev": 1.35, "r2scan_gap_at_one_k_point_ev": 2.607}, "mean_of_all_stacks": {"electron_barrier_ev": 0.637, "hole_barrier_ev": 1.774, "percent_with_a_gap": 80.0}, "partly_crystallised": false, "strongest_bragg_peak_of_the_cations": 0.412, "mean_atom_of_the_channel_faces": {"bonds_to_insulator_anions": 2.0, "bonds_to_insulator_cations": 0.0, "bonds_along_the_face": 0.0, "share_with_under_four_bonds": 0.0}, "largest_force_left_ev_angstrom": 0.122, "quench_ps": 14.1, "structure_from_learned_potential": {"lattice_angstrom": [[8.708, 4.354, 0.0], [-4.354, 8.708, 0.0], [0.0, 0.0, 30.1]], "sites_fractional": [["Si", 0.984, 0.9961, 0.4306], ["Si", 0.2674, 0.0925, 0.4352], ["Si", 0.2041, 0.4016, 0.4326], ["Si", 0.497, 0.5002, 0.4319], ["Si", 0.4147, 0.8026, 0.432], ["Si", 0.699, 0.8988, 0.4313], ["Si", 0.6315, 0.2142, 0.4386], ["Si", 0.9207, 0.3064, 0.4291], ["Si", 0.7861, 0.5944, 0.4293], ["Si", 0.0759, 0.7047, 0.4442], ["C", 0.248, 0.2479, 0.3977], ["C", 0.3471, 0.952, 0.3992], ["C", 0.452, 0.6502, 0.3963], ["C", 0.5536, 0.3462, 0.3995], ["C", 0.651, 0.0574, 0.4004], ["C", 0.7452, 0.7496, 0.3956], ["C", 0.8508, 0.4492, 0.3952], ["C", 0.9481, 0.1497, 0.3955], ["C", 0.0444, 0.8443, 0.3995], ["C", 0.1475, 0.5572, 0.4017], ["Si", 0.1006, 0.1995, 0.3604], ["Si", 0.1974, 0.8967, 0.3627], ["Si", 0.2969, 0.6025, 0.3628], ["Si", 0.4009, 0.2963, 0.3626], ["Si", 0.4977, 0.0046, 0.363], ["Si", 0.5982, 0.6995, 0.36], ["Si", 0.6999, 0.3983, 0.3607], ["Si", 0.7982, 0.1016, 0.3608], ["Si", 0.899, 0.7974, 0.3613], ["Si", 0.0027, 0.5039, 0.3619], ["C", 0.15, 0.05, 0.3255], ["C", 0.45, 0.15, 0.3255], ["C", 0.35, 0.45, 0.3255], ["C", 0.65, 0.55, 0.3255], ["C", 0.55, 0.85, 0.3255], ["C", 0.85, 0.95, 0.3255], ["C", 0.75, 0.25, 0.3255], ["C", 0.05, 0.35, 0.3255], ["C", 0.95, 0.65, 0.3255], ["C", 0.25, 0.75, 0.3255], ["Si", 0.0, 0.0, 0.2893], ["Si", 0.3, 0.1, 0.2893], ["Si", 0.2, 0.4, 0.2893], ["Si", 0.5, 0.5, 0.2893], ["Si", 0.4, 0.8, 0.2893], ["Si", 0.7, 0.9, 0.2893], ["Si", 0.6, 0.2, 0.2893], ["Si", 0.9, 0.3, 0.2893], ["Si", 0.8, 0.6, 0.2893], ["Si", 0.1, 0.7, 0.2893], ["C", 0.25, 0.25, 0.2531], ["C", 0.35, 0.95, 0.2531], ["C", 0.45, 0.65, 0.2531], ["C", 0.55, 0.35, 0.2531], ["C", 0.65, 0.05, 0.2531], ["C", 0.75, 0.75, 0.2531], ["C", 0.85, 0.45, 0.2531], ["C", 0.95, 0.15, 0.2531], ["C", 0.05, 0.85, 0.2531], ["C", 0.15, 0.55, 0.2531], ["Si", 0.1, 0.2, 0.217], ["Si", 0.2, 0.9, 0.217], ["Si", 0.3, 0.6, 0.217], ["Si", 0.4, 0.3, 0.217], ["Si", 0.5, 1.0, 0.217], ["Si", 0.6, 0.7, 0.217], ["Si", 0.7, 0.4, 0.217], ["Si", 0.8, 0.1, 0.217], ["Si", 0.9, 0.8, 0.217], ["Si", 1.0, 0.5, 0.217], ["C", 0.15, 0.05, 0.1808], ["C", 0.45, 0.15, 0.1808], ["C", 0.35, 0.45, 0.1808], ["C", 0.65, 0.55, 0.1808], ["C", 0.55, 0.85, 0.1808], ["C", 0.85, 0.95, 0.1808], ["C", 0.75, 0.25, 0.1808], ["C", 0.05, 0.35, 0.1808], ["C", 0.95, 0.65, 0.1808], ["C", 0.25, 0.75, 0.1808], ["Si", 0.0, 0.0, 0.1447], ["Si", 0.3, 0.1, 0.1447], ["Si", 0.2, 0.4, 0.1447], ["Si", 0.5, 0.5, 0.1447], ["Si", 0.4, 0.8, 0.1447], ["Si", 0.7, 0.9, 0.1447], ["Si", 0.6, 0.2, 0.1447], ["Si", 0.9, 0.3, 0.1447], ["Si", 0.8, 0.6, 0.1447], ["Si", 0.1, 0.7, 0.1447], ["C", 0.25, 0.25, 0.1085], ["C", 0.35, 0.95, 0.1085], ["C", 0.45, 0.65, 0.1085], ["C", 0.55, 0.35, 0.1085], ["C", 0.65, 0.05, 0.1085], ["C", 0.75, 0.75, 0.1085], ["C", 0.85, 0.45, 0.1085], ["C", 0.95, 0.15, 0.1085], ["C", 0.05, 0.85, 0.1085], ["C", 0.15, 0.55, 0.1085], ["Si", 0.1004, 0.1993, 0.0684], ["Si", 0.2014, 0.8993, 0.0735], ["Si", 0.3005, 0.5948, 0.0734], ["Si", 0.3972, 0.2951, 0.0709], ["Si", 0.5005, 0.9987, 0.0726], ["Si", 0.6001, 0.6995, 0.0736], ["Si", 0.6996, 0.4011, 0.072], ["Si", 0.8024, 0.1054, 0.0708], ["Si", 0.8987, 0.8059, 0.0735], ["Si", 0.9986, 0.4987, 0.0712], ["C", 0.155, 0.0428, 0.0345], ["C", 0.4494, 0.1434, 0.0343], ["C", 0.3456, 0.4461, 0.0345], ["C", 0.6466, 0.5533, 0.0364], ["C", 0.5526, 0.8465, 0.0374], ["C", 0.853, 0.9549, 0.0351], ["C", 0.7503, 0.2564, 0.0339], ["C", 0.0467, 0.3505, 0.0276], ["C", 0.9463, 0.6556, 0.0393], ["C", 0.2524, 0.7458, 0.0395], ["Si", 0.01, 0.9837, 0.9976], ["Si", 0.3115, 0.0629, 0.9975], ["Si", 0.1964, 0.4231, 0.9936], ["Si", 0.5006, 0.4917, 0.0011], ["Si", 0.4051, 0.7821, 0.0043], ["Si", 0.6987, 0.9065, 0.0016], ["Si", 0.6001, 0.1995, 0.9996], ["Si", 0.876, 0.3312, 0.9904], ["Si", 0.7944, 0.6213, 0.0029], ["Si", 0.097, 0.7065, 0.0067], ["O", 0.8822, 0.736, 0.6855], ["O", 0.7509, 0.1559, 0.8586], ["O", 0.0891, 0.7261, 0.8057], ["O", 0.169, 0.499, 0.5299], ["O", 0.9983, 0.6898, 0.5877], ["O", 0.0519, 0.8341, 0.9765], ["O", 0.1457, 0.5803, 0.975], ["Zr", 0.1351, 0.4403, 0.6916], ["O", 0.462, 0.5451, 0.6118], ["O", 0.9398, 0.3113, 0.5656], ["O", 0.8814, 0.3708, 0.8115], ["O", 0.7705, 0.1446, 0.7451], ["O", 0.3888, 0.5953, 0.7811], ["O", 0.3528, 0.4469, 0.4572], ["O", 0.2216, 0.4752, 0.6253], ["O", 0.9729, 0.9705, 0.8664], ["O", 0.468, 0.6313, 0.5239], ["Sn", 0.9721, 0.1531, 0.7164], ["O", 0.0235, 0.9653, 0.7023], ["O", 0.6569, 0.9509, 0.6722], ["O", 0.1611, 0.2216, 0.6825], ["Zr", 0.0294, 0.8281, 0.6546], ["O", 0.2893, 0.7487, 0.4621], ["O", 0.719, 0.5623, 0.6319], ["O", 0.0007, 0.0797, 0.9557], ["O", 0.0589, 0.3489, 0.4571], ["O", 0.4778, 0.0034, 0.5628], ["O", 0.8361, 0.2678, 0.9429], ["O", 0.2954, 0.3127, 0.7952], ["O", 0.2902, 0.2211, 0.5912], ["Sn", 0.4149, 0.4484, 0.8318], ["O", 0.441, 0.2922, 0.8738], ["O", 0.9772, 0.4654, 0.6451], ["O", 0.5397, 0.3287, 0.5675], ["O", 0.6097, 0.3289, 0.6849], ["Sn", 0.2617, 0.0799, 0.6451], ["O", 0.5783, 0.3986, 0.7921], ["O", 0.2077, 0.7736, 0.8959], ["O", 0.082, 0.7592, 0.498], ["O", 0.8607, 0.1968, 0.6565], ["Zr", 0.6447, 0.9518, 0.5993], ["O", 0.7464, 0.7622, 0.9755], ["Zr", 0.7321, 0.3074, 0.5357], ["O", 0.0967, 0.0128, 0.6148], ["O", 0.7602, 0.5031, 0.54], ["O", 0.1201, 0.0436, 0.4566], ["O", 0.0724, 0.2564, 0.8735], ["O", 0.7076, 0.553, 0.7193], ["Sn", 0.0499, 0.4869, 0.5832], ["O", 0.5486, 0.348, 0.9753], ["O", 0.2807, 0.1444, 0.9538], ["O", 0.6451, 0.5442, 0.4557], ["Sn", 0.6006, 0.1217, 0.7033], ["O", 0.2689, 0.0601, 0.8505], ["O", 0.267, 0.7598, 0.5857], ["O", 0.7901, 0.2653, 0.4611], ["O", 0.0882, 0.173, 0.7742], ["Zr", 0.3448, 0.6965, 0.6433], ["O", 0.6484, 0.0499, 0.9749], ["Zr", 0.4111, 0.3589, 0.629], ["O", 0.1707, 0.6678, 0.6885], ["O", 0.4805, 0.6837, 0.7009], ["Zr", 0.4195, 0.1737, 0.539], ["O", 0.3609, 0.9141, 0.9753], ["O", 0.8428, 0.943, 0.4584], ["O", 0.257, 0.9081, 0.779], ["Sn", 0.2659, 0.2235, 0.8952], ["Sn", 0.9313, 0.1197, 0.5963], ["O", 0.711, 0.8069, 0.5486], ["Zr", 0.0845, 0.3751, 0.8081], ["O", 0.3578, 0.4233, 0.6939], ["Sn", 0.7994, 0.4134, 0.674], ["Zr", 0.6137, 0.6201, 0.5693], ["Zr", 0.7254, 0.2532, 0.8042], ["Sn", 0.271, 0.6754, 0.5268], ["O", 0.3423, 0.1323, 0.4798], ["O", 0.9181, 0.6395, 0.4579], ["O", 0.8457, 0.4922, 0.9742], ["Zr", 0.684, 0.7234, 0.6764], ["O", 0.4837, 0.1195, 0.7571], ["O", 0.454, 0.589, 0.8785], ["O", 0.4563, 0.145, 0.6531], ["O", 0.7295, 0.138, 0.5763], ["O", 0.9581, 0.0196, 0.5375], ["Sn", 0.2959, 0.1097, 0.7847], ["Zr", 0.9192, 0.827, 0.5432], ["O", 0.2067, 0.4869, 0.8546], ["O", 0.8596, 0.9119, 0.6112], ["Zr", 0.2787, 0.5928, 0.9083], ["O", 0.4416, 0.6373, 0.9741], ["O", 0.5572, 0.8541, 0.4574], ["Zr", 0.1375, 0.8837, 0.8463], ["O", 0.1364, 0.5052, 0.7566], ["O", 0.5546, 0.7742, 0.6196], ["Sn", 0.9139, 0.1388, 0.8979], ["O", 0.58, 0.2143, 0.4901], ["Zr", 0.2207, 0.7059, 0.7588], ["O", 0.2844, 0.8896, 0.6649], ["O", 0.9465, 0.3602, 0.7204], ["O", 0.2479, 0.3924, 0.9427], ["Zr", 0.5115, 0.4984, 0.7326]]}, "structure_after_r2scan": {"lattice_angstrom": [[8.708, 4.354, 0.0], [-4.354, 8.708, 0.0], [0.0, 0.0, 30.1]], "sites_fractional": [["Si", 0.9886, 0.9968, 0.4306], ["Si", 0.2721, 0.0915, 0.4358], ["Si", 0.2043, 0.4012, 0.4329], ["Si", 0.4978, 0.5012, 0.4322], ["Si", 0.4241, 0.8067, 0.434], ["Si", 0.7061, 0.9008, 0.4307], ["Si", 0.6328, 0.213, 0.4389], ["Si", 0.9218, 0.3068, 0.4292], ["Si", 0.7834, 0.5947, 0.4291], ["Si", 0.0665, 0.6979, 0.443], ["C", 0.2497, 0.2476, 0.3985], ["C", 0.3503, 0.9514, 0.3999], ["C", 0.4526, 0.6524, 0.3973], ["C", 0.554, 0.346, 0.4002], ["C", 0.6538, 0.0584, 0.4002], ["C", 0.7469, 0.7499, 0.3952], ["C", 0.851, 0.4498, 0.3956], ["C", 0.9505, 0.1504, 0.3957], ["C", 0.0455, 0.8431, 0.3997], ["C", 0.1471, 0.5578, 0.4023], ["Si", 0.1022, 0.1995, 0.3607], ["Si", 0.1996, 0.8965, 0.3632], ["Si", 0.298, 0.604, 0.3633], ["Si", 0.4015, 0.2964, 0.3629], ["Si", 0.4993, 0.0045, 0.3631], ["Si", 0.5984, 0.7001, 0.3602], ["Si", 0.7002, 0.3981, 0.361], ["Si", 0.8001, 0.1025, 0.3609], ["Si", 0.8998, 0.7977, 0.3611], ["Si", 0.0022, 0.5037, 0.3618], ["C", 0.15, 0.05, 0.3255], ["C", 0.45, 0.15, 0.3255], ["C", 0.35, 0.45, 0.3255], ["C", 0.65, 0.55, 0.3255], ["C", 0.55, 0.85, 0.3255], ["C", 0.85, 0.95, 0.3255], ["C", 0.75, 0.25, 0.3255], ["C", 0.05, 0.35, 0.3255], ["C", 0.95, 0.65, 0.3255], ["C", 0.25, 0.75, 0.3255], ["Si", 0.0, 0.0, 0.2893], ["Si", 0.3, 0.1, 0.2893], ["Si", 0.2, 0.4, 0.2893], ["Si", 0.5, 0.5, 0.2893], ["Si", 0.4, 0.8, 0.2893], ["Si", 0.7, 0.9, 0.2893], ["Si", 0.6, 0.2, 0.2893], ["Si", 0.9, 0.3, 0.2893], ["Si", 0.8, 0.6, 0.2893], ["Si", 0.1, 0.7, 0.2893], ["C", 0.25, 0.25, 0.2531], ["C", 0.35, 0.95, 0.2531], ["C", 0.45, 0.65, 0.2531], ["C", 0.55, 0.35, 0.2531], ["C", 0.65, 0.05, 0.2531], ["C", 0.75, 0.75, 0.2531], ["C", 0.85, 0.45, 0.2531], ["C", 0.95, 0.15, 0.2531], ["C", 0.05, 0.85, 0.2531], ["C", 0.15, 0.55, 0.2531], ["Si", 0.1, 0.2, 0.217], ["Si", 0.2, 0.9, 0.217], ["Si", 0.3, 0.6, 0.217], ["Si", 0.4, 0.3, 0.217], ["Si", 0.5, 1.0, 0.217], ["Si", 0.6, 0.7, 0.217], ["Si", 0.7, 0.4, 0.217], ["Si", 0.8, 0.1, 0.217], ["Si", 0.9, 0.8, 0.217], ["Si", 1.0, 0.5, 0.217], ["C", 0.15, 0.05, 0.1808], ["C", 0.45, 0.15, 0.1808], ["C", 0.35, 0.45, 0.1808], ["C", 0.65, 0.55, 0.1808], ["C", 0.55, 0.85, 0.1808], ["C", 0.85, 0.95, 0.1808], ["C", 0.75, 0.25, 0.1808], ["C", 0.05, 0.35, 0.1808], ["C", 0.95, 0.65, 0.1808], ["C", 0.25, 0.75, 0.1808], ["Si", 0.0, 0.0, 0.1447], ["Si", 0.3, 0.1, 0.1447], ["Si", 0.2, 0.4, 0.1447], ["Si", 0.5, 0.5, 0.1447], ["Si", 0.4, 0.8, 0.1447], ["Si", 0.7, 0.9, 0.1447], ["Si", 0.6, 0.2, 0.1447], ["Si", 0.9, 0.3, 0.1447], ["Si", 0.8, 0.6, 0.1447], ["Si", 0.1, 0.7, 0.1447], ["C", 0.25, 0.25, 0.1085], ["C", 0.35, 0.95, 0.1085], ["C", 0.45, 0.65, 0.1085], ["C", 0.55, 0.35, 0.1085], ["C", 0.65, 0.05, 0.1085], ["C", 0.75, 0.75, 0.1085], ["C", 0.85, 0.45, 0.1085], ["C", 0.95, 0.15, 0.1085], ["C", 0.05, 0.85, 0.1085], ["C", 0.15, 0.55, 0.1085], ["Si", 0.1002, 0.1991, 0.0685], ["Si", 0.2012, 0.8989, 0.0734], ["Si", 0.3005, 0.5955, 0.0735], ["Si", 0.3972, 0.2958, 0.071], ["Si", 0.4997, 0.999, 0.0723], ["Si", 0.6, 0.7, 0.0737], ["Si", 0.7005, 0.4008, 0.0716], ["Si", 0.8026, 0.1047, 0.0708], ["Si", 0.899, 0.8044, 0.0738], ["Si", 0.999, 0.4983, 0.071], ["C", 0.1531, 0.0421, 0.0349], ["C", 0.4473, 0.1444, 0.034], ["C", 0.3464, 0.4472, 0.0352], ["C", 0.6468, 0.554, 0.037], ["C", 0.5522, 0.8468, 0.0376], ["C", 0.8519, 0.9522, 0.0364], ["C", 0.7523, 0.2556, 0.0333], ["C", 0.0481, 0.3501, 0.0276], ["C", 0.9472, 0.6552, 0.0395], ["C", 0.2526, 0.7456, 0.0396], ["Si", 0.0064, 0.9801, 0.9993], ["Si", 0.3075, 0.0635, 0.9976], ["Si", 0.1988, 0.4224, 0.9946], ["Si", 0.5012, 0.4928, 0.002], ["Si", 0.4048, 0.7835, 0.0045], ["Si", 0.6992, 0.9064, 0.0022], ["Si", 0.6003, 0.1994, 0.0003], ["Si", 0.8799, 0.3317, 0.9896], ["Si", 0.7945, 0.6219, 0.0037], ["Si", 0.0979, 0.7047, 0.0067], ["O", 0.902, 0.7303, 0.6881], ["O", 0.7566, 0.1407, 0.86], ["O", 0.1096, 0.7263, 0.8061], ["O", 0.1874, 0.483, 0.5322], ["O", 0.0161, 0.6753, 0.5885], ["O", 0.0538, 0.8337, 0.9773], ["O", 0.1465, 0.5779, 0.9751], ["Zr", 0.1583, 0.4311, 0.6936], ["O", 0.4892, 0.5307, 0.6167], ["O", 0.958, 0.2981, 0.5677], ["O", 0.8953, 0.3448, 0.8114], ["O", 0.7942, 0.1282, 0.7463], ["O", 0.4085, 0.5888, 0.782], ["O", 0.352, 0.4509, 0.4573], ["O", 0.2435, 0.4654, 0.627], ["O", 0.9934, 0.9714, 0.8672], ["O", 0.4827, 0.6023, 0.5281], ["Sn", 0.994, 0.1412, 0.7176], ["O", 0.05, 0.9533, 0.7045], ["O", 0.6723, 0.9414, 0.6717], ["O", 0.1811, 0.2106, 0.6844], ["Zr", 0.049, 0.8174, 0.6561], ["O", 0.3199, 0.7645, 0.4714], ["O", 0.7446, 0.5507, 0.6335], ["O", 0.9757, 0.0726, 0.9581], ["O", 0.0589, 0.351, 0.4575], ["O", 0.4946, 0.9958, 0.5651], ["O", 0.8546, 0.2813, 0.9393], ["O", 0.3146, 0.3048, 0.7973], ["O", 0.3068, 0.2086, 0.5936], ["Sn", 0.4313, 0.4447, 0.8333], ["O", 0.4547, 0.2921, 0.8773], ["O", 0.0007, 0.4538, 0.6474], ["O", 0.5566, 0.3105, 0.5704], ["O", 0.635, 0.3169, 0.6884], ["Sn", 0.2802, 0.0688, 0.6468], ["O", 0.5962, 0.3926, 0.7947], ["O", 0.218, 0.77, 0.8971], ["O", 0.0948, 0.7368, 0.4965], ["O", 0.8827, 0.1849, 0.6577], ["Zr", 0.6643, 0.9369, 0.5985], ["O", 0.7464, 0.7625, 0.9765], ["Zr", 0.7449, 0.2923, 0.5361], ["O", 0.1154, 0.0015, 0.6166], ["O", 0.7763, 0.4865, 0.541], ["O", 0.1241, 0.0425, 0.457], ["O", 0.0854, 0.2516, 0.8734], ["O", 0.73, 0.543, 0.7205], ["Sn", 0.069, 0.4724, 0.5849], ["O", 0.5494, 0.3486, 0.9766], ["O", 0.2602, 0.1378, 0.9536], ["O", 0.645, 0.5453, 0.4561], ["Sn", 0.6237, 0.1104, 0.7045], ["O", 0.2909, 0.0575, 0.8521], ["O", 0.2867, 0.7432, 0.5862], ["O", 0.7926, 0.2637, 0.4615], ["O", 0.1131, 0.1621, 0.775], ["Zr", 0.3652, 0.6851, 0.6438], ["O", 0.6495, 0.0503, 0.9761], ["Zr", 0.4297, 0.346, 0.631], ["O", 0.191, 0.6588, 0.6892], ["O", 0.5032, 0.6743, 0.7023], ["Zr", 0.4292, 0.1622, 0.5397], ["O", 0.3622, 0.9165, 0.9759], ["O", 0.8482, 0.9447, 0.4583], ["O", 0.287, 0.9022, 0.7804], ["Sn", 0.2775, 0.2234, 0.896], ["Sn", 0.9508, 0.1056, 0.5968], ["O", 0.7297, 0.7907, 0.5497], ["Zr", 0.0982, 0.3629, 0.8077], ["O", 0.3791, 0.4124, 0.6964], ["Sn", 0.8228, 0.4022, 0.6759], ["Zr", 0.6323, 0.604, 0.5709], ["Zr", 0.7332, 0.2338, 0.8047], ["Sn", 0.2884, 0.659, 0.5269], ["O", 0.3486, 0.1266, 0.4808], ["O", 0.911, 0.6416, 0.4596], ["O", 0.8443, 0.4928, 0.9755], ["Zr", 0.7046, 0.7121, 0.6771], ["O", 0.5175, 0.1147, 0.7616], ["O", 0.4629, 0.5862, 0.88], ["O", 0.4706, 0.1393, 0.6584], ["O", 0.7501, 0.1236, 0.5769], ["O", 0.9788, 0.9998, 0.5389], ["Sn", 0.3227, 0.1031, 0.7863], ["Zr", 0.9377, 0.8081, 0.5429], ["O", 0.2184, 0.4785, 0.8546], ["O", 0.8788, 0.8976, 0.6125], ["Zr", 0.2863, 0.5875, 0.9087], ["O", 0.4419, 0.6378, 0.9748], ["O", 0.5691, 0.8572, 0.458], ["Zr", 0.1574, 0.883, 0.8471], ["O", 0.1552, 0.4991, 0.7582], ["O", 0.5749, 0.7609, 0.6203], ["Sn", 0.9241, 0.1381, 0.8978], ["O", 0.5861, 0.2083, 0.4913], ["Zr", 0.2407, 0.7013, 0.7595], ["O", 0.3059, 0.8783, 0.6653], ["O", 0.9694, 0.3489, 0.7225], ["O", 0.2577, 0.3901, 0.9443], ["Zr", 0.5337, 0.4902, 0.7343]]}, "definitions": "The barrier for holes is the channel's valence edge less the insulator's, and that for electrons is the insulator's conduction edge less the channel's. By our own rule, the glass's valence edge passes over one filled level for every 20 anions, which in oxides usually puts it 0.2 to 0.7 eV under the highest, and with nitrogen can put it further. Its conduction edge passes over up to as many empty levels that are spread over fewer than ten atoms.", "run_times": ["r²SCAN and HSE06 on the channel's crystal in our DFT code (8 atoms): 9 s on 16 vCPUs (AMD EPYC).", "melt, quench and vibrations of the glass with PET-MAD, 6 runs (105 atoms): 2,635 to 2,782 s each on 4 vCPUs (AMD EPYC).", "r²SCAN relaxation of the glass in our DFT code, 6 runs (105 atoms): 156 to 496 s each on 16 vCPUs (AMD EPYC, Intel Xeon).", "levels of the glass in our DFT code, once with HSE06 and twice with dielectric-dependent PBE0, 6 runs (105 atoms): 268 to 823 s each on 16 vCPUs (AMD EPYC, Intel Xeon).", "melt and quench of the insulator on the channel with PET-MAD, 10 runs (231 atoms): 689 to 1,535 s each on 16 vCPUs (AMD EPYC, Intel Xeon).", "r²SCAN relaxation of the stack in our DFT code, 10 runs (231 atoms): 81 to 292 s each on 16 vCPUs (AMD EPYC, Intel Xeon)."]}